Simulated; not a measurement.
{"formula": "CaAgAu2", "space_group": "P4/mmm", "property": "Mössbauer parameters", "of": {"nucleus": "197Au"}, "method": {"name": "r²SCAN", "program": "dft", "known_error": "Those of linear gold(I) were 11 to 38% too small, and those of square-planar gold(III) up to 1.9 mm/s off, most of all where the measured one is near zero."}, "notes": ["Spin–orbit coupling is left out, which can move the gradients at and beside Au. In our tests it moved some heavy elements' by next to nothing, and Bi's in Bi₂Se₃ by over half.", "The line was fitted to shifts from −1.47 to +2.45 mm/s, so one outside that range may be further off."], "structure": {"cell": {"a": 3.589, "c": 6.312}, "sites": [["Ca", "1a", 0, 0, 0], ["Ag", "1b", 0, 0, 0.5], ["Au", "2h", 0.5, 0.5, 0.2738]], "relaxed_in": "r²SCAN", "starting_structure": "a calculated one from the Alexandria database"}, "values": {"sites": {"Au": {"isomer_shift_mm_per_s": null, "quadrupole_splitting_mm_per_s": -0.73, "Vzz_1e21_V_per_m2": -6.92, "asymmetry": 0, "Vzz_axis": "along c (towards a neighbouring Au)"}}}, "ground_state": {"method": "r²SCAN", "program": "dft", "energy_above_hull_meV_per_atom": 81, "magnetic_order": "none"}, "notes_on_the_results": {"notes": ["The parameters are for atoms at rest. Velocities are for the γ ray of 77.3 keV. The splitting has the sign of eQVzz, for the ground level's tabulated quadrupole moment Q of +547 mb (Stone, IAEA, INDC(NDS)-0833, 2021).", "At Au the isomer shift comes out as +4.53 mm/s.", "By Löwdin's projections in the DFT code, Au's d orbitals hold 9.74 electrons, and dxy + dx²−y² − (dxz + dyz)/2 − dz² is +0.01, with z along the axis of Vzz. These counts move charge from anions to cations, so they compare only between sites with like neighbours, and to about 0.03 electron. A positive imbalance makes Vzz more positive, but uneven p orbitals, which aren't counted, often outweigh it.", "The isomer shift is against a source in Pt, from the density at the nucleus by a straight line that is fitted to the measured shifts of 12 sites. It misses those by nearly a fifth of their range, so the shift isn't given as a value."]}, "run_times": {"this_property": ["r²SCAN single point with electric field gradients (4 atoms, 12,288 k-points): 50 s on 4 vCPUs (Intel Xeon).", "r²SCAN single point with electric field gradients on a coarser k-mesh as a check (4 atoms, 4,608 k-points): 34 s on 4 vCPUs (Intel Xeon).", "r²SCAN single point (4 atoms, 2,592 k-points): 34 s on 4 vCPUs (Intel Xeon).", "Together these used 7.9 vCPU-minutes."]}}